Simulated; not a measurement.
{"formula": "CaCuSi", "space_group": "I4_1md", "property": "electric field gradients and quadrupole couplings", "method": {"name": "r²SCAN", "program": "dft", "known_error": "In our tests on 74 crystals, 83 quadrupole couplings of various elements lay typically 10% from the measured ones, and within 25% four times in five, though small ones can be far off."}, "notes": ["The gradients are for atoms at rest. Vzz is the tensor's principal value of largest size. A coupling is the size of eQVzz/h, for the isotope's tabulated quadrupole moment Q (Stone, IAEA, INDC(NDS)-0833, 2021)."], "caution": "Some of these results are doubtful; see the notes after them.", "values": {"sites": {"Ca": {"Vzz_1e21_V_per_m2": -0.45, "asymmetry": 0.92, "isotope": "43Ca", "quadrupole_coupling_size_MHz": 0.442, "highest_NQR_line_MHz": 0.086}, "Cu": {"Vzz_1e21_V_per_m2": 7.0, "asymmetry": 0.34, "Vzz_axis": "at right angles to c", "isotope": "63Cu", "quadrupole_coupling_size_MHz": 37.3, "highest_NQR_line_MHz": 19.0}, "Si": {"Vzz_1e21_V_per_m2": 2.73, "asymmetry": 0.57}}}, "structure": {"cell": {"a": 4.133, "c": 13.874}, "sites": [["Ca", "4a", 0, 0, 0], ["Cu", "4a", 0, 0, 0.414], ["Si", "4a", 0, 0, 0.5831]], "relaxed_in": "r²SCAN", "starting_structure": "a calculated one from the Alexandria database"}, "ground_state": {"method": "r²SCAN", "program": "dft", "energy_above_hull_meV_per_atom": 11, "magnetic_order": "none"}, "notes_on_the_results": {"notes": ["By Löwdin's projections, Cu's d orbitals hold 9.69 electrons, and dxy + dx²−y² − (dxz + dyz)/2 − dz² is −0.09, with z along the axis of Vzz. These counts move charge from anions to cations, so they compare only between sites with like neighbours, and to about 0.03 electron. A positive imbalance makes Vzz more positive, but uneven p orbitals, which aren't counted, often outweigh it.", "At Ca and Si, a coarser mesh of k-points may change the gradient by up to a quarter, or by 0.04 × 10²¹ V/m² where it is small.", "Where the asymmetry is near 1, Vzz's sign and axis say little.", "The remaining notes are on the crystal's structure and ground state.", "Another structure of this formula, one built by analogy with a form of CaCuSn, in space group Imm2, lies 9 meV per atom below the crystal."]}, "run_times": {"this_property": ["r²SCAN single point with electric field gradients (6 atoms, 3,200 k-points): 20 s on 16 vCPUs (Intel Xeon).", "r²SCAN single point with electric field gradients (6 atoms, 1,728 k-points): 40 s on 4 vCPUs (Intel Xeon).", "r²SCAN single point (6 atoms, 800 k-points): 32 s on 4 vCPUs (Intel Xeon).", "Together these used 10 vCPU-minutes."]}}